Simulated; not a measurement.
{"material": "amorphous SiO₂/largely crystalline HfO₂ with an oxide layer of 75% Ti and 25% V", "family": "dipole layers between amorphous silica and largely crystalline hafnia", "design": {"dopant": "V", "codopant": "Ti", "share": 75}, "added_cations_1e14_per_cm2": {"Ti": 5.44, "V": 1.81}, "method": "Learned potentials made this structure. NEP89 quenched the two films, and PET-MAD relaxed them, and then, with every mass set to 25 u, melted the middle of the stack at 5000 K, held it at 3200 K for 4.5 ps, cooled it to 1400 K in 9 ps and then to 100 K, and relaxed it. r²SCAN at 500 eV (PAW, Γ point, dipole correction) then relaxed it for up to 12 steps, towards 0.12 eV/Å. Atoms tagged 0 stayed where the potentials put them, and those tagged 2 moved as one body. The undoped stacks' and crystalline oxides' values were calculated beforehand in the DFT code, with the same PAW files. A threshold shift is the vacuum step of a blank, which is the same stack with a layer of HfO₂, less this stack's.", "check_against_measurements": "This method missed its check: for six elements, differences between mean shifts were 0.32 V off, where 0.25 was allowed and predicting no change gives 0.44. That supports a large change's direction, and not its size. The other quantities are unchecked. Measured with Ti alone, in other stacks: about +0.25 V for 1 nm of its oxide (Maeng et al., Applied Physics Letters 96, 082905, 2010). No measured shift was compared for V.", "limits": "There is no silicon channel, gate metal or fixed charge, and the layer was put at the interface by hand. The potentials have no explicit long-range electrostatics. PET-MAD's energies favour large dipoles more than r²SCAN's do, so it probably exaggerates differences between layers. The slab's free faces can set its gap. The melt's height is fixed by an assumed volume for each oxide, which the added thickness mostly repeats.", "note": "This is one small glass. Its step scatters from glass to glass by 0.6 to 1.2 V, depending on the layer, so only the mean of many is a prediction. A state's shares are as the DFT code divides it among the atoms, and another division would give other shares.", "zero_of_the_shifts": "The blank only adds HfO₂ to HfO₂, which should shift nothing, yet its vacuum step lies 0.26 ± 0.05 V from that of the stack with no layer, for an unknown cause. So the zero of these shifts is unsure by about that much, and those from the blank were mostly more negative than the measured ones. This layer's mean shift is negative from the blank and positive from the stack with no layer, so the calculation doesn't show which way it moves a threshold.", "threshold_shift_of_all_cells_V": {"mean": -0.18, "standard_error": 0.066, "cells": 126, "mean_from_the_stack_with_no_layer": 0.095}, "r2SCAN": {"vacuum_step_hafnia_less_silica_eV": -1.507, "slab_gap_eV": 2.861, "highest_filled_state_shares": {"Si": 0.0, "O": 0.95, "Hf": 0.05, "Ti": 0.0, "V": 0.0}, "lowest_empty_state_shares": {"Si": 0.0, "O": 0.29, "Hf": 0.06, "Ti": 0.02, "V": 0.64}, "threshold_shift_V": -0.288, "largest_force_left_eV_per_angstrom": 0.053, "dopants": {"Ti": {"effective_coordination_number": 4.74, "oxygen_bond_angstrom": 1.908, "share_of_its_oxygens_on_Si": 0.04, "share_of_its_oxygens_on_Hf": 0.86}, "V": {"effective_coordination_number": 3.64, "oxygen_bond_angstrom": 1.696, "share_of_its_oxygens_on_Si": 0.0, "share_of_its_oxygens_on_Hf": 0.75}}, "Si_O_Si_bridges": 46, "oxygens_on_one_Si": 4, "O_O_bonds": 0}, "structure_from_the_learned_potentials": {"cell_angstrom": [10.5, 10.5, 29.0], "elements": "Si O O Si O O Si O O O O O O O O O O O Si Si O Si O O O O Si Si O O Si O O Si Si O Si O Si Si O O O O Si Si O O O O O O O Si Si O O O Si Si Si O O Si O O O Si O O O Si O O O O Hf O O O O Hf O O O O Hf O O O O O O Hf O Hf O O Hf O O O O Hf Hf Hf Hf Hf O Hf Hf Hf Hf O Hf Hf Hf O Hf O O O O Hf O Hf O O O O O O O O O O Hf O O Hf O Hf O O O O Ti O O O V O O V O Ti O Ti O O O O O O Ti O Ti Ti O", "tags": "0010011010001101100100001001101110110010011110000110110111001001011101011112112111121122221212222122122211212111212211221112211122121222112221121111111111111111111111111", "positions_angstrom": [[9.808, 4.388, 5.951], [6.827, 3.411, 7.745], [9.88, 9.375, 11.579], [0.954, 9.727, 6.399], [6.502, 7.398, 5.403], [4.598, 7.039, 10.076], [2.987, 4.544, 9.214], [2.878, 5.903, 8.307], [8.444, 7.39, 9.78], [0.759, 0.532, 5.413], [5.803, 4.938, 5.955], [9.678, 7.114, 7.407], [5.453, 5.739, 12.199], [5.452, 0.664, 11.462], [9.866, 4.404, 7.566], [2.916, 8.366, 8.778], [9.815, 3.449, 12.647], [4.779, 7.23, 7.24], [6.358, 0.833, 6.387], [9.506, 2.481, 11.41], [8.28, 4.0, 5.557], [10.03, 7.358, 5.844], [0.396, 3.266, 5.459], [7.738, 0.859, 7.286], [6.123, 4.76, 9.89], [0.888, 8.255, 5.718], [6.811, 3.658, 6.149], [10.309, 0.01, 10.539], [3.384, 9.632, 11.006], [4.859, 0.7, 7.103], [10.447, 4.195, 9.065], [1.419, 7.846, 10.937], [6.21, 3.312, 12.166], [3.263, 0.778, 7.537], [5.816, 3.505, 8.952], [3.271, 4.999, 10.781], [3.914, 7.117, 8.583], [10.159, 9.804, 7.421], [6.517, 1.874, 11.305], [6.037, 6.415, 6.598], [4.265, 3.652, 8.564], [9.79, 6.878, 12.109], [6.217, 2.189, 9.763], [1.541, 3.804, 9.087], [4.08, 6.288, 11.468], [0.844, 1.93, 6.264], [7.196, 6.24, 7.757], [6.655, 10.052, 5.406], [10.175, 5.834, 5.277], [3.18, 1.679, 11.76], [10.254, 5.575, 9.884], [2.39, 1.992, 6.827], [1.128, 10.084, 9.708], [3.916, 0.642, 10.751], [7.415, 8.677, 5.8], [0.146, 1.346, 11.362], [9.524, 3.166, 9.929], [3.518, 0.936, 9.177], [9.21, 0.554, 7.933], [8.287, 7.394, 8.175], [0.288, 8.135, 12.093], [6.299, 2.237, 5.542], [8.869, 8.301, 5.156], [2.229, 8.955, 10.09], [10.222, 1.77, 7.463], [8.032, 5.258, 11.417], [8.073, 1.683, 11.629], [6.507, 4.811, 11.441], [7.6, 8.695, 7.442], [9.088, 0.315, 9.508], [2.43, 9.941, 7.067], [9.117, 6.27, 10.784], [1.836, 2.551, 19.2], [6.159, 5.299, 20.239], [2.673, 5.201, 20.174], [6.242, 8.967, 23.833], [8.198, 1.595, 19.645], [9.971, 2.591, 19.78], [2.744, 8.97, 23.835], [6.404, 2.609, 19.783], [7.6, 5.106, 18.128], [2.96, 9.358, 17.528], [2.529, 1.357, 16.655], [4.488, 6.564, 21.831], [6.59, 8.447, 14.332], [5.762, 3.387, 16.453], [4.486, 2.566, 23.407], [9.74, 6.528, 23.792], [0.99, 9.289, 22.022], [2.74, 3.715, 23.844], [3.727, 10.084, 13.793], [6.238, 1.273, 23.778], [7.884, 2.538, 17.783], [2.74, 10.404, 22.301], [0.982, 1.318, 21.822], [6.242, 10.404, 22.305], [4.486, 1.314, 21.821], [0.856, 5.207, 17.848], [9.741, 10.408, 22.308], [9.742, 8.972, 23.839], [9.664, 5.335, 20.177], [4.491, 9.287, 22.016], [7.99, 1.317, 21.825], [4.492, 7.82, 23.411], [8.213, 1.266, 16.285], [3.903, 6.078, 16.457], [0.988, 2.566, 23.412], [6.023, 3.906, 14.512], [6.235, 3.715, 23.834], [9.235, 3.782, 14.482], [7.908, 6.288, 19.681], [4.678, 1.194, 19.672], [7.993, 7.82, 23.412], [5.885, 7.779, 19.652], [6.238, 5.155, 22.311], [2.739, 5.156, 22.317], [0.857, 4.268, 19.602], [7.651, 4.917, 14.214], [0.991, 7.822, 23.417], [9.738, 1.276, 23.782], [1.19, 10.076, 18.433], [10.066, 2.254, 15.72], [4.187, 8.33, 15.876], [9.74, 5.158, 22.318], [7.994, 6.566, 21.83], [9.762, 9.385, 18.18], [9.789, 0.052, 20.066], [4.707, 10.158, 18.23], [7.991, 4.04, 22.025], [7.994, 9.289, 22.019], [2.065, 6.751, 15.67], [2.74, 6.527, 23.788], [4.401, 2.59, 18.318], [2.736, 1.273, 23.773], [0.989, 4.042, 22.03], [6.243, 6.524, 23.782], [2.787, 8.356, 14.194], [6.628, 8.381, 17.045], [4.486, 4.037, 22.019], [7.988, 2.569, 23.412], [9.738, 3.717, 23.844], [4.362, 6.349, 19.679], [2.821, 0.333, 20.209], [0.986, 6.569, 21.834], [4.272, 2.474, 14.543], [1.499, 1.229, 14.108], [6.572, 9.14, 18.744], [0.95, 8.443, 13.499], [6.495, 0.228, 15.761], [5.003, 5.556, 14.998], [5.934, 9.093, 15.608], [2.992, 4.251, 16.446], [4.914, 5.352, 18.047], [0.575, 6.254, 16.524], [3.308, 7.506, 18.265], [1.069, 1.081, 19.818], [9.798, 10.387, 16.405], [3.234, 1.283, 13.553], [1.872, 9.533, 15.827], [10.348, 7.639, 17.202], [7.663, 2.477, 14.753], [6.357, 0.052, 20.158], [10.146, 5.389, 15.434], [8.014, 0.06, 18.178], [3.83, 2.733, 16.541], [3.4, 7.138, 12.661], [6.338, 3.817, 18.241], [0.985, 0.824, 15.766], [8.352, 8.172, 19.09]]}, "structure_after_r2SCAN": {"cell_angstrom": [10.5, 10.5, 29.0], "elements": "Si O O Si O O Si O O O O O O O O O O O Si Si O Si O O O O Si Si O O Si O O Si Si O Si O Si Si O O O O Si Si O O O O O O O Si Si O O O Si Si Si O O Si O O O Si O O O Si O O O O Hf O O O O Hf O O O O Hf O O O O O O Hf O Hf O O Hf O O O O Hf Hf Hf Hf Hf O Hf Hf Hf Hf O Hf Hf Hf O Hf O O O O Hf O Hf O O O O O O O O O O Hf O O Hf O Hf O O O O Ti O O O V O O V O Ti O Ti O O O O O O Ti O Ti Ti O", "tags": "0010011010001101100100001001101110110010011110000110110111001001011101011112112111121122221212222122122211212111212211221112211122121222112221121111111111111111111111111", "positions_angstrom": [[9.808, 4.388, 5.951], [6.827, 3.411, 7.745], [9.889, 9.35, 11.593], [0.954, 9.727, 6.399], [6.502, 7.398, 5.403], [4.596, 7.02, 10.068], [2.984, 4.534, 9.197], [2.878, 5.903, 8.307], [8.437, 7.359, 9.784], [0.759, 0.532, 5.413], [5.803, 4.938, 5.955], [9.678, 7.114, 7.407], [5.473, 5.727, 12.172], [5.447, 0.617, 11.429], [9.866, 4.404, 7.566], [2.911, 8.357, 8.767], [9.809, 3.373, 12.637], [4.779, 7.23, 7.24], [6.358, 0.833, 6.387], [9.502, 2.44, 11.376], [8.28, 4.0, 5.557], [10.03, 7.358, 5.844], [0.396, 3.266, 5.459], [7.738, 0.859, 7.286], [6.139, 4.726, 9.899], [0.888, 8.255, 5.718], [6.811, 3.658, 6.149], [10.3, -0.031, 10.529], [3.368, 9.591, 10.995], [4.859, 0.7, 7.103], [10.448, 4.18, 9.058], [1.405, 7.809, 10.926], [6.189, 3.256, 12.145], [3.263, 0.778, 7.537], [5.814, 3.492, 8.947], [3.282, 4.958, 10.765], [3.914, 7.117, 8.583], [10.159, 9.804, 7.421], [6.506, 1.829, 11.266], [6.037, 6.415, 6.598], [4.265, 3.652, 8.564], [9.777, 6.847, 12.108], [6.194, 2.156, 9.734], [1.541, 3.793, 9.07], [4.095, 6.24, 11.447], [0.844, 1.93, 6.264], [7.196, 6.24, 7.757], [6.655, 10.052, 5.406], [10.175, 5.834, 5.277], [3.163, 1.598, 11.78], [10.251, 5.546, 9.894], [2.39, 1.992, 6.827], [1.113, 10.046, 9.694], [3.904, 0.596, 10.742], [7.415, 8.677, 5.8], [0.142, 1.31, 11.336], [9.528, 3.135, 9.906], [3.505, 0.924, 9.179], [9.21, 0.554, 7.933], [8.287, 7.394, 8.175], [0.283, 8.092, 12.09], [6.299, 2.237, 5.542], [8.869, 8.301, 5.156], [2.21, 8.922, 10.08], [10.222, 1.77, 7.463], [8.045, 5.199, 11.431], [8.064, 1.65, 11.582], [6.515, 4.773, 11.451], [7.6, 8.695, 7.442], [9.075, 0.275, 9.503], [2.43, 9.941, 7.067], [9.105, 6.236, 10.788], [1.92, 2.186, 19.236], [6.173, 4.836, 20.119], [2.699, 4.798, 20.082], [6.252, 8.51, 23.735], [8.201, 1.189, 19.57], [10.013, 2.15, 19.639], [2.754, 8.513, 23.737], [6.409, 2.182, 19.736], [7.628, 4.745, 18.032], [2.977, 9.039, 17.553], [2.454, 1.219, 16.572], [4.498, 6.107, 21.733], [6.559, 8.055, 14.271], [5.777, 3.092, 16.422], [4.496, 2.11, 23.309], [9.75, 6.071, 23.694], [1.0, 8.832, 21.924], [2.75, 3.258, 23.746], [3.751, 9.921, 13.787], [6.248, 0.817, 23.68], [7.868, 2.172, 17.741], [2.75, 9.947, 22.203], [0.992, 0.862, 21.724], [6.252, 9.948, 22.207], [4.496, 0.857, 21.723], [0.89, 4.892, 17.795], [9.751, 9.951, 22.21], [9.752, 8.515, 23.742], [9.66, 4.899, 20.084], [4.501, 8.83, 21.918], [8.001, 0.861, 21.728], [4.502, 7.364, 23.313], [8.216, 0.96, 16.202], [3.956, 5.825, 16.372], [0.998, 2.109, 23.314], [6.038, 3.618, 14.497], [6.245, 3.258, 23.736], [9.222, 3.548, 14.48], [7.91, 5.901, 19.592], [4.682, 0.83, 19.576], [8.003, 7.364, 23.314], [5.964, 7.335, 19.579], [6.248, 4.698, 22.213], [2.749, 4.699, 22.219], [0.887, 3.893, 19.519], [7.65, 4.68, 14.261], [1.001, 7.366, 23.319], [9.748, 0.819, 23.684], [1.162, 9.818, 18.319], [10.053, 1.996, 15.7], [4.201, 8.043, 15.845], [9.75, 4.701, 22.22], [8.004, 6.11, 21.732], [9.767, 9.059, 18.077], [9.779, -0.365, 19.993], [4.73, 9.862, 18.1], [8.001, 3.584, 21.927], [8.004, 8.832, 21.921], [2.092, 6.508, 15.632], [2.75, 6.07, 23.69], [4.408, 2.296, 18.281], [2.746, 0.816, 23.675], [0.999, 3.585, 21.932], [6.253, 6.068, 23.684], [2.778, 8.213, 14.193], [6.633, 8.021, 16.972], [4.496, 3.581, 21.922], [7.998, 2.112, 23.314], [9.748, 3.26, 23.746], [4.368, 5.972, 19.596], [2.845, -0.142, 20.084], [0.996, 6.112, 21.736], [4.25, 2.261, 14.529], [1.433, 0.954, 14.042], [6.644, 8.734, 18.689], [0.95, 8.369, 13.501], [6.558, -0.124, 15.634], [4.994, 5.263, 14.901], [5.952, 8.758, 15.54], [2.987, 4.035, 16.396], [4.94, 5.058, 17.944], [0.635, 5.957, 16.479], [3.313, 7.195, 18.273], [1.064, 0.712, 19.74], [9.798, 10.085, 16.311], [3.186, 1.101, 13.551], [1.938, 9.309, 15.847], [10.4, 7.338, 17.143], [7.671, 2.196, 14.686], [6.348, -0.379, 20.068], [10.185, 5.136, 15.385], [8.009, -0.311, 18.088], [3.813, 2.511, 16.511], [3.38, 7.045, 12.643], [6.343, 3.469, 18.226], [0.953, 0.584, 15.722], [8.388, 7.793, 19.0]]}, "run_times": ["melt and quench of 2 cells with the learned potential PET-MAD, 64 runs (169 atoms): 1,965 to 6,290 s each on 4 vCPUs (AMD EPYC, Intel Xeon).", "r²SCAN relaxation, 128 runs (169 atoms): 113 to 1,026 s each on 16 vCPUs (AMD EPYC, Intel Xeon).", "HSE06 single point, 4 runs (169 atoms): 698 to 1,092 s each on 16 vCPUs (AMD EPYC, Intel Xeon)."]}